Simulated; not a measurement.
{"material": "amorphous Sc₀.₈Ti₀.₂O₁.₆ on monolayer MoTe₂", "family": "amorphous insulators on monolayer channels", "design": {"channel": "MoTe2", "host": "Sc", "guest": "Ti", "share": 0.2, "nitrogen": 0}, "what": "one periodic stack of amorphous Sc₀.₈Ti₀.₂O₁.₆ and monolayer MoTe₂, with two interfaces", "formula": "Mo12Sc44Ti11H8O92Te24", "method": "A stack is periodic, with one perfect trigonal prismatic sheet of 12 formula units between the two faces of a film of the insulator. The film was melted and quenched alone by the learned potential PET-MAD, with every mass set to 25 u, and four hydrogens on each face, which extra anions balance (two H₂O in an oxide). Restraints kept it within 21 Å, the anions apart, and each hydrogen on an anion near its face. That potential, with D3's dispersion, laid the sheet on the film and set the stack's height. Then r²SCAN+rVV10 relaxed its atoms for up to about eight steps at Γ, and r²SCAN at one other k-point lined up the sheet and the film's middle by the potentials at their atoms. The insulator's edges are medians over 6 cells of the glass alone, which PET-MAD quenched and r²SCAN relaxed. They are from PBE0 with 1/ε∞ of exact exchange, in one snapshot of PET-MAD's zero-point and 300 K vibrations. The sheet is cut from the 2H crystal, as r²SCAN+rVV10 relaxes that. Its edges are the free sheet's in HSE06, each moved as spin–orbit coupling moves r²SCAN's. The code is our DFT code, but for the crystal, the spin–orbit shifts and the glass's ε∞, which are VASP's.", "check_against_measurements": {"summary": "This method failed its check, against 20 barriers for holes by photoemission on MoS₂ and WS₂ of one or more layers. A change of insulator was 1.31 eV off (root mean square), where 0.5 was allowed and predicting no change gives 1.28. The values were 1.0 eV off, and the worst, one each of TiO₂ and ZnO, 2.5 eV. Three changes of channel on silica were 0.95 eV off, against 0.57. Six conduction edges by internal photoemission were from 0.4 eV too low to 1.4 eV too high. These figures are from before hydrogen was tethered to the anions in the melt. The channel's gap, which the barrier for electrons subtracts, is unchecked, as are the density, the permittivity and the bonds.", "properties": {}}, "caveats": ["The barriers rest on the dipoles of the film's faces, which the potential and the assumed amount of hydrogen set, and the standard errors leave that out. The potential feels no long-range field, and nothing keeps a film unpolarised. So a stack's barriers are for the film's middle, between faces whose own can differ by 2 eV. An insulator that is grown on a sheet may meet it quite differently, and its screening of the sheet's gap isn't included.", "A stack has a gap if r²SCAN gives it over 0.3 eV at its one k-point. The others are averaged in, and the mean is unsound if they are the majority.", "By our own rule, a cell is partly crystallised if its cations' strongest Bragg peak is over half a perfect crystal's. Glassy ones have 0.15 to 0.4 of it, and some lie between.", "The hybrid's gaps of these glasses can miss those of real films by about 2 eV either way. Silica's is 9.9 eV against a measured 8.9 (Afanas'ev and Stesmans, 2000).", "The quick quench leaves defects in some films, such as molecules of water, or silicon with under four anions."], "this_stack": {"electron_barrier_ev": 1.561, "hole_barrier_ev": 2.604, "r2scan_gap_at_one_k_point_ev": 1.51}, "mean_of_all_stacks": {"electron_barrier_ev": 1.761, "hole_barrier_ev": 2.401, "percent_with_a_gap": 100.0}, "partly_crystallised": false, "strongest_bragg_peak_of_the_cations": 0.292, "closest_pair_across_without_hydrogen": {"atoms": "Te–O", "angstrom": 3.04}, "hydrogens_on_no_anion": 0, "quench_ps": 14.7, "structure_from_learned_potential": {"lattice_angstrom": [[12.271, 0.0, 0.0], [-6.135, 10.627, 0.0], [0.0, 0.0, 22.707]], "sites_fractional": [["Mo", 0.1952, 0.6624, 0.0826], ["Te", 0.8602, 0.326, 0.0035], ["Te", 0.8623, 0.3314, 0.1626], ["Mo", 0.3614, 0.9945, 0.0847], ["Te", 0.0288, 0.6626, 0.003], ["Te", 0.027, 0.6619, 0.1608], ["Mo", 0.1943, 0.1642, 0.0834], ["Te", 0.8634, 0.8328, 0.0028], ["Te", 0.8585, 0.8272, 0.1601], ["Mo", 0.3609, 0.4949, 0.0827], ["Te", 0.0277, 0.1621, 0.0042], ["Te", 0.0268, 0.1634, 0.1623], ["Mo", 0.5286, 0.8305, 0.0839], ["Te", 0.1941, 0.495, 0.0035], ["Te", 0.1953, 0.4957, 0.1618], ["Mo", 0.5282, 0.3293, 0.0833], ["Te", 0.1961, 0.997, 0.004], ["Te", 0.192, 0.9959, 0.1607], ["Mo", 0.6959, 0.6631, 0.0797], ["Te", 0.3615, 0.3277, 0.0047], ["Te", 0.3618, 0.3301, 0.1627], ["Mo", 0.8603, 0.9964, 0.0833], ["Te", 0.5268, 0.6647, 0.0039], ["Te", 0.5311, 0.6608, 0.16], ["Mo", 0.696, 0.1612, 0.0849], ["Te", 0.3622, 0.8305, 0.0044], ["Te", 0.3602, 0.8262, 0.1634], ["Mo", 0.8617, 0.4956, 0.0813], ["Te", 0.5291, 0.1589, 0.0069], ["Te", 0.5286, 0.1636, 0.163], ["Mo", 0.0268, 0.8286, 0.082], ["Te", 0.6939, 0.4936, 0.0017], ["Te", 0.6968, 0.4989, 0.1594], ["Mo", 0.0276, 0.3292, 0.083], ["Te", 0.6948, 0.996, 0.0042], ["Te", 0.6947, 0.9943, 0.1644], ["Ti", 0.7083, 0.5132, 0.5152], ["O", 0.5729, 0.1693, 0.7584], ["Sc", 0.4444, 0.8567, 0.4221], ["O", 0.9161, 0.2639, 0.4394], ["Ti", 0.0075, 0.0031, 0.6846], ["Ti", 0.1551, 0.5569, 0.66], ["Sc", 0.1849, 0.951, 0.797], ["O", 0.3624, 0.1836, 0.3929], ["O", 0.2936, 0.1514, 0.7965], ["Sc", 0.7389, 0.9597, 0.7193], ["O", 0.3003, 0.7086, 0.6681], ["Sc", 0.8345, 0.4042, 0.6242], ["O", 0.0487, 0.6358, 0.5085], ["O", 0.9821, 0.8014, 0.2718], ["Ti", 0.4892, 0.4613, 0.7033], ["Ti", 0.4727, 0.2528, 0.5962], ["Sc", 0.6409, 0.5884, 0.8127], ["O", 0.7993, 0.1021, 0.5446], ["Ti", 0.9894, 0.6996, 0.4528], ["O", 0.3158, 0.0781, 0.6044], ["O", 0.3069, 0.2765, 0.5558], ["O", 0.6589, 0.2991, 0.358], ["O", 0.3825, 0.9586, 0.6928], ["O", 0.2162, 0.289, 0.8715], ["O", 0.9233, 0.2922, 0.6494], ["O", 0.5158, 0.7685, 0.6114], ["Ti", 0.343, 0.7241, 0.3068], ["O", 0.0538, 0.3295, 0.7948], ["O", 0.2939, 0.3781, 0.4351], ["O", 0.9129, 0.6779, 0.3734], ["O", 0.5939, 0.401, 0.4494], ["O", 0.1946, 0.0135, 0.4866], ["Sc", 0.3462, 0.5769, 0.456], ["O", 0.9151, 0.4498, 0.3611], ["O", 0.7946, 0.1311, 0.7608], ["O", 0.0205, 0.5439, 0.6149], ["O", 0.1969, 0.4355, 0.675], ["Sc", 0.5719, 0.6503, 0.576], ["Sc", 0.2175, 0.9108, 0.659], ["O", 0.5805, 0.6347, 0.7402], ["O", 0.3314, 0.3827, 0.7569], ["O", 0.9516, 0.689, 0.6738], ["Sc", 0.1007, 0.3021, 0.4494], ["O", 0.1587, 0.0037, 0.7133], ["O", 0.8765, 0.8653, 0.7307], ["Sc", 0.6342, 0.9487, 0.5755], ["O", 0.4792, 0.2384, 0.8813], ["O", 0.4002, 0.7468, 0.4931], ["Sc", 0.5267, 0.6027, 0.3275], ["Sc", 0.2462, 0.2006, 0.7184], ["O", 0.808, 0.6347, 0.7761], ["O", 0.5425, 0.8764, 0.7311], ["O", 0.6055, 0.2463, 0.6385], ["O", 0.4043, 0.6361, 0.2778], ["O", 0.6849, 0.0338, 0.6513], ["O", 0.8723, 0.9952, 0.6403], ["O", 0.0368, 0.9101, 0.6149], ["Ti", 0.7545, 0.0596, 0.8372], ["O", 0.0747, 0.9358, 0.3735], ["O", 0.5272, 0.6415, 0.4153], ["Sc", 0.3502, 0.761, 0.5783], ["Sc", 0.2675, 0.4139, 0.5909], ["O", 0.0986, 0.3497, 0.3525], ["Ti", 0.6705, 0.7809, 0.4496], ["O", 0.074, 0.5284, 0.7336], ["O", 0.1595, 0.1763, 0.2957], ["O", 0.6181, 0.0619, 0.8681], ["O", 0.4947, 0.5026, 0.8732], ["Sc", 0.7636, 0.4888, 0.3793], ["Sc", 0.9229, 0.3154, 0.7351], ["O", 0.4146, 0.2914, 0.6729], ["Sc", 0.3505, 0.9989, 0.5305], ["O", 0.4773, 0.9561, 0.565], ["O", 0.9555, 0.7921, 0.5068], ["O", 0.2438, 0.9423, 0.3091], ["O", 0.7656, 0.7415, 0.868], ["O", 0.3221, 0.6724, 0.3833], ["O", 0.4052, 0.9937, 0.4409], ["Ti", 0.9034, 0.833, 0.8118], ["O", 0.6288, 0.9001, 0.4172], ["Sc", 0.1007, 0.5074, 0.3666], ["Sc", 0.4658, 0.7, 0.7007], ["O", 0.8147, 0.5461, 0.5797], ["O", 0.214, 0.8221, 0.582], ["Sc", 0.2513, 0.9902, 0.4041], ["Sc", 0.3889, 0.3199, 0.835], ["O", 0.0535, 0.1386, 0.4098], ["Sc", 0.0043, 0.7027, 0.5836], ["O", 0.7455, 0.918, 0.8094], ["Sc", 0.9597, 0.1764, 0.5993], ["Sc", 0.2879, 0.2861, 0.3564], ["Sc", 0.2181, 0.4634, 0.7658], ["O", 0.6926, 0.8412, 0.5264], ["O", 0.9207, 0.9769, 0.3025], ["O", 0.5595, 0.3428, 0.2646], ["O", 0.3405, 0.6473, 0.7706], ["O", 0.1479, 0.4926, 0.4528], ["O", 0.0251, 0.9849, 0.8354], ["O", 0.8976, 0.1353, 0.8779], ["Ti", 0.8013, 0.2187, 0.4966], ["Sc", 0.0585, 0.4827, 0.5313], ["O", 0.7365, 0.7359, 0.6202], ["Sc", 0.079, 0.7536, 0.3266], ["Sc", 0.4257, 0.3741, 0.4908], ["O", 0.8236, 0.8423, 0.4172], ["Sc", 0.9943, 0.1585, 0.3294], ["O", 0.8321, 0.5376, 0.4604], ["O", 0.0209, 0.7827, 0.8168], ["O", 0.4406, 0.5334, 0.6456], ["O", 0.5525, 0.408, 0.7823], ["Sc", 0.6356, 0.3401, 0.7248], ["O", 0.6432, 0.4884, 0.6778], ["Sc", 0.7823, 0.6707, 0.6894], ["O", 0.677, 0.6387, 0.5026], ["Sc", 0.7983, 0.2605, 0.3701], ["O", 0.1647, 0.6532, 0.3005], ["O", 0.0483, 0.127, 0.7413], ["Sc", 0.6704, 0.9381, 0.3299], ["O", 0.674, 0.7849, 0.311], ["O", 0.1701, 0.7967, 0.7372], ["O", 0.8187, 0.4028, 0.7179], ["O", 0.4243, 0.4215, 0.317], ["Sc", 0.0903, 0.9918, 0.2881], ["O", 0.8052, 0.1243, 0.3252], ["O", 0.2263, 0.5613, 0.5767], ["Sc", 0.9941, 0.6488, 0.7507], ["O", 0.3377, 0.9367, 0.8213], ["Sc", 0.3429, 0.8208, 0.7551], ["Sc", 0.5597, 0.0701, 0.6847], ["O", 0.4781, 0.885, 0.3267], ["O", 0.0881, 0.3188, 0.5431], ["Sc", 0.4941, 0.0989, 0.8355], ["O", 0.1447, 0.7774, 0.4117], ["O", 0.6738, 0.1756, 0.446], ["O", 0.4098, 0.5207, 0.5279], ["Sc", 0.8426, 0.7889, 0.3279], ["O", 0.6919, 0.5768, 0.3205], ["Sc", 0.8704, 0.8734, 0.5693], ["O", 0.4725, 0.1916, 0.5199], ["O", 0.9916, 0.0424, 0.5291], ["O", 0.1198, 0.1647, 0.6367], ["Sc", 0.5319, 0.2151, 0.4279], ["O", 0.5568, 0.4153, 0.5639], ["Sc", 0.1661, 0.0911, 0.565], ["Sc", 0.0451, 0.1687, 0.8293], ["O", 0.8591, 0.3594, 0.5408], ["Sc", 0.0093, 0.9757, 0.4486], ["H", 0.5891, 0.3097, 0.2966], ["H", 0.4977, 0.3617, 0.2839], ["H", 0.6626, 0.5141, 0.2887], ["H", 0.3173, 0.9631, 0.2859], ["H", 0.4771, 0.5439, 0.9048], ["H", 0.211, 0.3411, 0.9018], ["H", 0.5473, 0.2957, 0.9063], ["H", 0.7356, 0.7989, 0.8774]]}, "structure_after_r2scan": {"lattice_angstrom": [[12.271, 0.0, 0.0], [-6.135, 10.627, 0.0], [0.0, 0.0, 22.707]], "sites_fractional": [["Mo", 0.1951, 0.6438, 0.0831], ["Te", 0.8591, 0.3082, 0.0019], ["Te", 0.8616, 0.3127, 0.1622], ["Mo", 0.359, 0.9748, 0.0846], ["Te", 0.0287, 0.6447, 0.0032], ["Te", 0.0251, 0.6437, 0.1605], ["Mo", 0.1958, 0.1466, 0.0828], ["Te", 0.8629, 0.8131, 0.0005], ["Te", 0.8566, 0.8082, 0.1599], ["Mo", 0.3582, 0.4754, 0.083], ["Te", 0.0278, 0.1442, 0.004], ["Te", 0.0242, 0.1441, 0.1599], ["Mo", 0.527, 0.8133, 0.0844], ["Te", 0.194, 0.4778, 0.0029], ["Te", 0.1928, 0.476, 0.1628], ["Mo", 0.5272, 0.3113, 0.0831], ["Te", 0.1961, 0.9792, 0.0035], ["Te", 0.1905, 0.978, 0.1607], ["Mo", 0.6973, 0.6446, 0.0788], ["Te", 0.3614, 0.311, 0.0042], ["Te", 0.3611, 0.3116, 0.163], ["Mo", 0.857, 0.9746, 0.0815], ["Te", 0.5253, 0.6467, 0.005], ["Te", 0.5316, 0.6423, 0.1598], ["Mo", 0.6966, 0.1429, 0.0836], ["Te", 0.3608, 0.8117, 0.0043], ["Te", 0.3587, 0.8084, 0.164], ["Mo", 0.8602, 0.4755, 0.0809], ["Te", 0.5271, 0.1406, 0.0065], ["Te", 0.5289, 0.1447, 0.1625], ["Mo", 0.0254, 0.8116, 0.0817], ["Te", 0.6935, 0.4743, 0.0012], ["Te", 0.6966, 0.4803, 0.1597], ["Mo", 0.0264, 0.313, 0.0818], ["Te", 0.6915, 0.9762, 0.003], ["Te", 0.6951, 0.977, 0.1639], ["Ti", 0.7091, 0.5196, 0.5133], ["O", 0.5655, 0.1679, 0.747], ["Sc", 0.4467, 0.8641, 0.4216], ["O", 0.9171, 0.2658, 0.4414], ["Ti", 0.0024, 0.0052, 0.6878], ["Ti", 0.1532, 0.5576, 0.6606], ["Sc", 0.185, 0.9464, 0.7975], ["O", 0.3634, 0.193, 0.3966], ["O", 0.3097, 0.1494, 0.7949], ["Sc", 0.723, 0.9667, 0.7248], ["O", 0.2973, 0.7093, 0.6685], ["Sc", 0.8322, 0.4069, 0.6232], ["O", 0.0473, 0.6381, 0.5087], ["O", 0.9901, 0.8102, 0.2728], ["Ti", 0.4905, 0.4628, 0.7044], ["Ti", 0.4706, 0.2658, 0.5937], ["Sc", 0.6414, 0.594, 0.8138], ["O", 0.7984, 0.1048, 0.548], ["Ti", 0.9932, 0.7065, 0.4529], ["O", 0.3192, 0.0828, 0.6065], ["O", 0.3101, 0.2812, 0.5573], ["O", 0.6633, 0.3058, 0.3598], ["O", 0.3743, 0.9542, 0.6939], ["O", 0.2146, 0.2833, 0.8692], ["O", 0.9225, 0.2946, 0.6496], ["O", 0.5145, 0.7688, 0.6112], ["Ti", 0.3469, 0.7315, 0.3062], ["O", 0.0507, 0.3294, 0.7956], ["O", 0.2948, 0.386, 0.4353], ["O", 0.9189, 0.6855, 0.3732], ["O", 0.5938, 0.4068, 0.4503], ["O", 0.1961, 0.0185, 0.4888], ["Sc", 0.3479, 0.5852, 0.4567], ["O", 0.9193, 0.4546, 0.3622], ["O", 0.7977, 0.1405, 0.765], ["O", 0.02, 0.5469, 0.6149], ["O", 0.1952, 0.4354, 0.6745], ["Sc", 0.5722, 0.6501, 0.5762], ["Sc", 0.2101, 0.9065, 0.6609], ["O", 0.5819, 0.6367, 0.74], ["O", 0.3293, 0.3788, 0.7564], ["O", 0.9511, 0.6927, 0.6738], ["Sc", 0.102, 0.3067, 0.4505], ["O", 0.1539, 0.002, 0.715], ["O", 0.8738, 0.8675, 0.7346], ["Sc", 0.6358, 0.9504, 0.5796], ["O", 0.4851, 0.245, 0.8795], ["O", 0.4029, 0.7577, 0.4943], ["Sc", 0.5308, 0.6102, 0.3277], ["Sc", 0.2482, 0.1975, 0.7186], ["O", 0.8093, 0.6353, 0.7772], ["O", 0.533, 0.8648, 0.7314], ["O", 0.6113, 0.2638, 0.6322], ["O", 0.4098, 0.6447, 0.278], ["O", 0.6752, 0.0391, 0.6557], ["O", 0.8687, 0.9983, 0.642], ["O", 0.0354, 0.9146, 0.6159], ["Ti", 0.7494, 0.0775, 0.8419], ["O", 0.0783, 0.9426, 0.3747], ["O", 0.5291, 0.6486, 0.4161], ["Sc", 0.3494, 0.7644, 0.58], ["Sc", 0.2694, 0.4198, 0.5916], ["O", 0.101, 0.3542, 0.3533], ["Ti", 0.673, 0.7887, 0.4499], ["O", 0.0722, 0.5273, 0.7339], ["O", 0.1635, 0.1825, 0.296], ["O", 0.6211, 0.0987, 0.8662], ["O", 0.492, 0.503, 0.8716], ["Sc", 0.7715, 0.496, 0.3772], ["Sc", 0.922, 0.32, 0.7355], ["O", 0.4169, 0.2942, 0.6731], ["Sc", 0.3512, 0.0041, 0.5324], ["O", 0.4819, 0.9698, 0.5744], ["O", 0.9581, 0.7975, 0.5075], ["O", 0.2503, 0.9513, 0.3117], ["O", 0.7551, 0.7649, 0.8565], ["O", 0.3258, 0.6795, 0.3836], ["O", 0.4076, 0.0007, 0.443], ["Ti", 0.908, 0.8289, 0.8131], ["O", 0.6309, 0.9072, 0.4172], ["Sc", 0.1054, 0.5136, 0.3663], ["Sc", 0.4604, 0.694, 0.7003], ["O", 0.8146, 0.5488, 0.5784], ["O", 0.2155, 0.8272, 0.5815], ["Sc", 0.2543, 0.9994, 0.406], ["Sc", 0.3909, 0.3204, 0.835], ["O", 0.0572, 0.1449, 0.4101], ["Sc", 0.0009, 0.7042, 0.5833], ["O", 0.7121, 0.9247, 0.815], ["Sc", 0.9623, 0.1802, 0.6006], ["Sc", 0.289, 0.2936, 0.3566], ["Sc", 0.2153, 0.4586, 0.7656], ["O", 0.6946, 0.8474, 0.5271], ["O", 0.9269, 0.983, 0.303], ["O", 0.5392, 0.321, 0.2663], ["O", 0.3356, 0.6412, 0.7697], ["O", 0.1492, 0.498, 0.4529], ["O", 0.0278, 0.9849, 0.8344], ["O", 0.8951, 0.1379, 0.8812], ["Ti", 0.8013, 0.2196, 0.4981], ["Sc", 0.0591, 0.4867, 0.5315], ["O", 0.7383, 0.7382, 0.6199], ["Sc", 0.0855, 0.7619, 0.3273], ["Sc", 0.4247, 0.3785, 0.489], ["O", 0.8274, 0.8499, 0.418], ["Sc", 0.9972, 0.1638, 0.329], ["O", 0.8331, 0.544, 0.459], ["O", 0.0234, 0.777, 0.8198], ["O", 0.4395, 0.5337, 0.6457], ["O", 0.553, 0.4116, 0.7806], ["Sc", 0.6366, 0.3439, 0.7228], ["O", 0.6442, 0.4936, 0.6768], ["Sc", 0.7815, 0.6757, 0.6908], ["O", 0.6795, 0.6463, 0.502], ["Sc", 0.8016, 0.2652, 0.3721], ["O", 0.1685, 0.6594, 0.301], ["O", 0.0513, 0.131, 0.743], ["Sc", 0.6723, 0.9439, 0.3297], ["O", 0.6794, 0.7915, 0.3133], ["O", 0.1668, 0.7943, 0.7379], ["O", 0.8209, 0.4104, 0.717], ["O", 0.428, 0.4294, 0.3189], ["Sc", 0.0977, 0.9995, 0.2876], ["O", 0.8084, 0.1289, 0.3275], ["O", 0.2275, 0.5664, 0.5767], ["Sc", 0.9907, 0.6453, 0.7506], ["O", 0.3381, 0.9341, 0.8206], ["Sc", 0.3434, 0.8193, 0.7556], ["Sc", 0.5394, 0.0772, 0.6668], ["O", 0.4808, 0.8924, 0.3269], ["O", 0.0912, 0.3239, 0.544], ["Sc", 0.4849, 0.1081, 0.8257], ["O", 0.1494, 0.7851, 0.4132], ["O", 0.6742, 0.1801, 0.4478], ["O", 0.4099, 0.5263, 0.5277], ["Sc", 0.8492, 0.7982, 0.3279], ["O", 0.6961, 0.5815, 0.3195], ["Sc", 0.8707, 0.8795, 0.5705], ["O", 0.4714, 0.1993, 0.5196], ["O", 0.9939, 0.0494, 0.5304], ["O", 0.1197, 0.1663, 0.6385], ["Sc", 0.5343, 0.2221, 0.4286], ["O", 0.5561, 0.4284, 0.5626], ["Sc", 0.1659, 0.093, 0.5676], ["Sc", 0.0382, 0.1676, 0.831], ["O", 0.861, 0.363, 0.5403], ["Sc", 0.0112, 0.982, 0.4494], ["H", 0.5803, 0.3018, 0.2984], ["H", 0.4914, 0.3563, 0.286], ["H", 0.6662, 0.522, 0.2868], ["H", 0.3258, 0.9751, 0.2894], ["H", 0.4756, 0.5463, 0.9027], ["H", 0.2132, 0.334, 0.9014], ["H", 0.5558, 0.2928, 0.9052], ["H", 0.7286, 0.8323, 0.8442]]}, "definitions": "The barrier for holes is the channel's valence edge less the insulator's, and that for electrons is the insulator's conduction edge less the channel's. By our own rule, the glass's valence edge passes over one filled level for every 20 anions, which in oxides usually puts it 0.2 to 0.7 eV under the highest, and with nitrogen can put it further. Its conduction edge passes over up to as many empty levels that are spread over fewer than ten atoms.", "run_times": ["r²SCAN and HSE06 on the channel in our DFT code, 2 runs (3 to 12 atoms): 17 to 235 s each on 16 vCPUs (AMD EPYC, Intel Xeon).", "melt, quench and vibrations of the glass with PET-MAD, 6 runs (104 atoms): 1,713 to 5,032 s each on 4 vCPUs (AMD EPYC).", "r²SCAN relaxation of the glass in our DFT code, 6 runs (104 atoms): 136 to 363 s each on 16 vCPUs (AMD EPYC).", "levels of the glass in our DFT code, once with HSE06 and twice with dielectric-dependent PBE0, 6 runs (104 atoms): 237 to 515 s each on 16 vCPUs (AMD EPYC, Intel Xeon).", "melt and quench of the film with PET-MAD, 16 runs (155 atoms): 1,728 to 3,609 s each on 4 vCPUs (AMD EPYC).", "relaxation of the sheet on the film with PET-MAD and D3, 16 runs (191 atoms): 370 to 751 s each on 4 vCPUs (AMD EPYC, Intel Xeon).", "r²SCAN+rVV10 relaxation of the stack in our DFT code, 16 runs (191 atoms): 115 to 387 s each on 16 vCPUs (AMD EPYC, Intel Xeon)."]}